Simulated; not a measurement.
{"formula": "LiSrCuF6", "space_group": "P312", "property": "magnetic ground state among collinear orders", "method": {"name": "r²SCAN", "program": "dft", "known_error": "On insulators without a U in our tests, it told rightly whether a magnet has a net moment or is an antiferromagnet in 124 of 135, missed measured ordered moments by 0.4 μB on average, and gave an order to 9 of 22 that really have none. Its competing phases and elements may have used any of our builds. Put on one zero, their energies agreed within 0.13 meV per atom in nine of ten, but about one magnetic run in fifty ended in another state."}, "notes": ["The moments are spins alone, and a site's is that within a sphere whose radius is about 0.4 of its atom's shortest bond."], "caution": "Some of these results are doubtful; see the notes after them.", "values": {"magnetic_order": "ferromagnetic", "kind_of_order_is_decided_in_this_method": false, "net_moment_μB_per_formula_unit": 2.0, "magnetisation_T": 0.2, "site_moments_μB": {"Cu": 1.23, "F": 0.13}, "list_of_orders": [{"order": "spins opposed in none of the Cu–Cu pairs at 5.11 Å and all at 5.21 Å", "energy_meV_per_magnetic_atom": -0.3}, {"order": "spins opposed in 2/3 of the Cu–Cu pairs at 5.11 Å and all at 5.21 Å", "energy_meV_per_magnetic_atom": -0.2}, {"order": "spins opposed in 2/3 of the Cu–Cu pairs at 5.11 Å and none at 5.21 Å", "energy_meV_per_magnetic_atom": -0.2}, {"order": "spins opposed in 2/3 of the Cu–Cu pairs at 5.11 Å and half at 5.21 Å", "energy_meV_per_magnetic_atom": -0.1}, {"order": "parallel spins", "energy_meV_per_magnetic_atom": 0}]}, "structure": {"cell": {"a": 5.111, "c": 5.21}, "sites": [["Li", "1a", 0, 0, 0], ["Sr", "1d", "1/3", "2/3", 0.5], ["Cu", "1e", "2/3", "1/3", 0], ["F", "6l", 0.3505, 0.0449, 0.7927]], "relaxed_in": "r²SCAN", "starting_structure": "a calculated one from the Alexandria database"}, "ground_state": {"method": "r²SCAN", "program": "dft", "energy_above_hull_meV_per_atom": 0}, "notes_on_the_results": {"notes": ["By their coarse meshes of k-points, the list's energies can be several meV off.", "The lowest orders that were compared lie within 1 meV per magnetic atom of each other, so in this method the crystal would order only below about 10 K, if at all, unless other pairs of spins couple more strongly.", "The magnetic order is undecided, since the lowest states are too close to rank with confidence. One of them has opposed spins and no net moment, and the values are for another.", "No state is clearly lower than this one, of those found from six collinear starts. The list's distances and energies, per Cu, are from rougher runs with fewer k-points, on the structure relaxed from parallel spins. With the full k-points, and relaxed only where that promised a gain, the best other state lies 0.3 meV per Cu lower. That is so slight that parallel spins are shown by convention. The gap depends on the order: in r²SCAN and on the same k-points, another state, with opposed spins and no net moment, has a gap that is 0.08 eV wider. The list leaves out the state without moments, which lies at +1218.", "Without a U, the gap in r²SCAN of a compound with moments on an open d shell can be several times too narrow."]}}